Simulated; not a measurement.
{"formula": "NdZnPO", "space_group": "R-3m", "property": "infrared spectrum", "method": {"name": "r²SCAN, from the harmonic vibrations at Γ and the Born charges", "program": "our DFT code", "known_error": "In our tests of r²SCAN on 200 measured infrared and Raman lines of 41 crystals, half of the frequencies were within 1.6% and nine in ten within 7%, soft ones worst, but no intensity was compared with a measurement; none of those tests used our PAW files with 4f in the core."}, "notes": ["By symmetry, the optical modes are 4A1g + 4Eg, seen in Raman spectra alone; and 3A2u + 3Eu, seen in infrared spectra alone.", "Only a few kinds of bond are examined in naming a mode's motion, so it may also stretch others.", "The lines are at their harmonic, transverse frequencies. Stability away from Γ wasn't calculated. Intensities are areas, averaged over directions and for a mole of the formula as it's written. A relative one has the largest as 100, and is null where symmetry forbids the line. Brackets give the direction of the field that is absorbed. Only the main shares of the kinetic energy are given.", "The remaining notes are on the crystal's structure and ground state.", "Nd is calculated as trivalent, with its 4f electrons held in the core, so their moment and levels are left out. Its PAW file is pslibrary's, regenerated with an added f projector that was set by agreement with VASP.", "The gap in r²SCAN is typically 20 to 30% too narrow, by our tests."], "caution": "Some of these results are doubtful; see the notes after them.", "values": {"infrared_active_lines": 6, "strongest_line_cm-1": 274, "its_intensity_km_per_mol": 948, "total_intensity_km_per_mol": 3269, "highest_polar_longitudinal_frequency_cm-1": 533, "lines": [{"frequency_cm-1": 77, "symmetry": "Eg", "relative_intensity": null, "raman_active": true, "kinetic_energy": "Zn 49%, Nd 30%, P 20%"}, {"frequency_cm-1": 87, "symmetry": "Eu (⊥ c)", "relative_intensity": 2, "raman_active": false, "kinetic_energy": "Zn 50%, Nd 35%"}, {"frequency_cm-1": 111, "symmetry": "Eg", "relative_intensity": null, "raman_active": true, "kinetic_energy": "Nd 68%, Zn 25%"}, {"frequency_cm-1": 132, "symmetry": "A1g", "relative_intensity": null, "raman_active": true, "kinetic_energy": "Zn 98%"}, {"frequency_cm-1": 136, "symmetry": "A2u (∥ c)", "relative_intensity": 3, "raman_active": false, "kinetic_energy": "Zn 52%, Nd 35%"}, {"frequency_cm-1": 182, "symmetry": "A1g", "relative_intensity": null, "raman_active": true, "kinetic_energy": "Nd 91%"}, {"frequency_cm-1": 224, "symmetry": "A2u (∥ c)", "relative_intensity": 75, "raman_active": false, "kinetic_energy": "P 65%, Zn 21%", "motion": "stretches Zn–P"}, {"frequency_cm-1": 274, "symmetry": "Eu (⊥ c)", "relative_intensity": 100, "raman_active": false, "kinetic_energy": "P 73%, Zn 24%", "motion": "stretches Zn–P"}, {"frequency_cm-1": 284, "symmetry": "Eg", "relative_intensity": null, "raman_active": true, "kinetic_energy": "P 74%, Zn 25%", "motion": "stretches Zn–P"}, {"frequency_cm-1": 319, "symmetry": "A1g", "relative_intensity": null, "raman_active": true, "kinetic_energy": "P 94%", "motion": "stretches Zn–P"}, {"frequency_cm-1": 340, "symmetry": "Eu (⊥ c)", "relative_intensity": 96, "raman_active": false, "kinetic_energy": "O 90%", "motion": "stretches Nd–O"}, {"frequency_cm-1": 397, "symmetry": "Eg", "relative_intensity": null, "raman_active": true, "kinetic_energy": "O 97%", "motion": "stretches Nd–O"}, {"frequency_cm-1": 426, "symmetry": "A1g", "relative_intensity": null, "raman_active": true, "kinetic_energy": "O 99%", "motion": "stretches Nd–O"}, {"frequency_cm-1": 437, "symmetry": "A2u (∥ c)", "relative_intensity": 68, "raman_active": false, "kinetic_energy": "O 81%", "motion": "stretches Nd–O"}]}, "structure": {"cell": {"a": 3.979, "c": 31.129}, "sites": [["Nd", "6c", 0, 0, 0.1186], ["Zn", "6c", 0, 0, 0.3039], ["P", "6c", 0, 0, 0.3853], ["O", "6c", 0, 0, 0.1949]], "relaxed_in": "r²SCAN", "starting_structure": "a calculated one from the Materials Project"}, "ground_state": {"method": "r²SCAN", "program": "our DFT code", "energy_above_hull_meV_per_atom": 0, "magnetic_order_without_4f_moments": "none"}, "repeats": [{"of": "the infrared spectrum", "report": ["Where the record gives no value, any figure that this repeat has for it isn't a value either.", "The force constants were calculated again, by displacements in VASP with r²SCAN, on the first calculation's structure, with no atom relaxed again. The highest mode lies at 436 cm⁻¹. The line at 274 cm⁻¹ moves to 274. The strengths rest on Born charges from finite fields in VASP with r²SCAN. The strongest line, at 274 cm⁻¹ and of symmetry Eu, has 967 km/mol for each formula unit. All the infrared modes together have 3269, or 45.97 km/mol for each Å³. The strongest has 30% of the whole spectrum's strength. The next, at 337 cm⁻¹, is 92% as strong as the strongest, so a small error could make them change places.", "The f projector that our DFT code uses for Nd was set by agreement with VASP, so the two codes aren't wholly independent here."]}], "notes_on_the_results": {"notes": ["The second strongest line, at 340 cm⁻¹, is 96% as strong as the strongest, so a small error could make them change places.", "The Born charges, as means over directions and each element's atoms, are 4.39 for Nd, 1.69 for Zn, −2.84 for P and −3.24 for O. A line's dipole needn't follow from the mean Born charges, since their principal values run from 1.26 to 1.91 for Zn.", "The remaining notes are on the crystal's structure and ground state.", "Learned potentials relaxed some other structures of this formula and put them higher, and DFT didn't calculate them, so one may still be lower."]}, "run_times": {"this_property": ["Our DFT code, r²SCAN DFPT Γ-point phonons, permittivity and Born charges with their ground state (8 atoms, 98 k-points, 768-point k-mesh for the field's response in a reduced basis, 2,592-point k-mesh for the sum of the electric susceptibility): 18 min on 4 vCPUs (Intel Xeon Platinum 8488C)."]}}